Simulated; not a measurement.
{"material": "amorphous SiO₂/largely crystalline HfO₂ with an oxide layer of 75% B and 25% Nb", "family": "dipole layers between amorphous silica and largely crystalline hafnia", "design": {"dopant": "Nb", "codopant": "B", "share": 75}, "added_cations_1e14_per_cm2": {"B": 5.44, "Nb": 1.81}, "method": "Learned potentials made this structure. NEP89 quenched the two films, and PET-MAD relaxed them, and then, with every mass set to 25 u, melted the middle of the stack at 5000 K, held it at 3200 K for 4.5 ps, cooled it to 1400 K in 9 ps and then to 100 K, and relaxed it. r²SCAN at 500 eV (PAW, Γ point, dipole correction) then relaxed it for up to 12 steps, towards 0.12 eV/Å. Atoms tagged 0 stayed where the potentials put them, and those tagged 2 moved as one body. The undoped stacks' and crystalline oxides' values were calculated beforehand in the DFT code, with the same PAW files. A threshold shift is the vacuum step of a blank, which is the same stack with a layer of HfO₂, less this stack's.", "check_against_measurements": "This method missed its check: for six elements, differences between mean shifts were 0.32 V off, where 0.25 was allowed and predicting no change gives 0.44. That supports a large change's direction, and not its size. The other quantities are unchecked. No measured shift was compared for B. No measured shift was compared for Nb.", "limits": "There is no silicon channel, gate metal or fixed charge, and the layer was put at the interface by hand. The potentials have no explicit long-range electrostatics. PET-MAD's energies favour large dipoles more than r²SCAN's do, so it probably exaggerates differences between layers. The slab's free faces can set its gap. The melt's height is fixed by an assumed volume for each oxide, which the added thickness mostly repeats.", "note": "This is one small glass. Its step scatters from glass to glass by 0.6 to 1.2 V, depending on the layer, so only the mean of many is a prediction. A state's shares are as the DFT code divides it among the atoms, and another division would give other shares.", "zero_of_the_shifts": "The blank only adds HfO₂ to HfO₂, which should shift nothing, yet its vacuum step lies 0.26 ± 0.05 V from that of the stack with no layer, for an unknown cause. So the zero of these shifts is unsure by about that much, and those from the blank were mostly more negative than the measured ones. This layer's mean shift is negative from the blank and positive from the stack with no layer, so the calculation doesn't show which way it moves a threshold.", "threshold_shift_of_all_cells_V": {"mean": -0.099, "standard_error": 0.079, "cells": 126, "mean_from_the_stack_with_no_layer": 0.168}, "r2SCAN": {"vacuum_step_hafnia_less_silica_eV": -0.752, "slab_gap_eV": 3.44, "highest_filled_state_shares": {"O": 0.95, "Si": 0.0, "Hf": 0.05, "B": 0.0, "Nb": 0.0}, "lowest_empty_state_shares": {"O": 0.33, "Si": 0.02, "Hf": 0.04, "B": 0.01, "Nb": 0.61}, "threshold_shift_V": -0.841, "largest_force_left_eV_per_angstrom": 0.11, "dopants": {"B": {"effective_coordination_number": 3.11, "oxygen_bond_angstrom": 1.389, "share_of_its_oxygens_on_Si": 0.32, "share_of_its_oxygens_on_Hf": 0.63}, "Nb": {"effective_coordination_number": 4.78, "oxygen_bond_angstrom": 1.906, "share_of_its_oxygens_on_Si": 0.4, "share_of_its_oxygens_on_Hf": 0.4}}, "Si_O_Si_bridges": 42, "oxygens_on_one_Si": 12, "O_O_bonds": 0}, "structure_from_the_learned_potentials": {"cell_angstrom": [10.5, 10.5, 29.0], "elements": "O O O Si O O Si O O Si Si Si O O Si Si O Si O Si O Si Si Si O O Si O Si O O O Si Si O O Si O O Si O O Si O O O O O O O O O O Si O Si Si O O Si O O O O O O O O Si O O O O O O O Hf Hf Hf Hf Hf Hf O Hf O Hf O O O O Hf O Hf O O O Hf O O Hf O O O O O O Hf Hf O O O O Hf Hf O O O O O O O O O O Hf O O O O O Hf Hf Hf Hf O Hf O Hf O O O O O Hf O O B O O O B O B O O Nb Nb B B B O O O O O O", "tags": "1001000010000011101111011111001000101000010000101111001100011000011101012112222121111112122211222211221111112121212121112122212122112222121212211111111111111111111111", "positions_angstrom": [[0.65, 0.03, 12.886], [1.394, 6.51, 7.505], [8.62, 4.161, 5.247], [0.564, 6.832, 11.076], [8.257, 10.079, 8.787], [5.277, 7.773, 5.719], [3.845, 8.242, 6.287], [9.301, 0.424, 6.686], [5.197, 8.409, 10.154], [4.896, 7.31, 8.998], [1.675, 0.043, 8.873], [8.517, 4.153, 8.375], [9.757, 8.275, 7.419], [2.667, 0.768, 7.836], [8.408, 10.483, 10.358], [7.525, 2.878, 10.512], [4.527, 2.352, 13.13], [6.628, 7.547, 6.573], [4.18, 6.077, 9.77], [1.908, 0.18, 13.883], [4.364, 2.35, 10.275], [8.399, 9.576, 14.506], [4.367, 3.67, 6.29], [6.128, 8.603, 11.472], [9.83, 9.87, 10.77], [9.836, 6.401, 12.029], [9.187, 7.04, 13.369], [1.153, 8.242, 11.622], [2.022, 5.938, 6.122], [6.277, 7.185, 8.14], [7.216, 9.726, 11.118], [3.202, 4.806, 6.156], [3.911, 0.792, 6.825], [8.727, 9.536, 7.336], [6.655, 2.387, 9.264], [3.847, 7.892, 7.891], [0.774, 9.804, 11.442], [3.892, 2.138, 5.867], [4.679, 3.568, 7.879], [0.535, 7.675, 8.225], [0.061, 2.708, 6.416], [6.455, 3.242, 11.699], [7.195, 4.681, 5.918], [7.486, 8.92, 6.505], [1.434, 8.998, 8.469], [0.747, 5.16, 5.405], [8.041, 0.594, 13.959], [3.81, 9.864, 6.044], [10.473, 7.042, 9.593], [8.395, 1.551, 10.881], [5.34, 9.106, 12.79], [3.011, 9.639, 13.39], [7.202, 4.192, 7.456], [10.064, 4.243, 6.067], [8.737, 8.612, 13.24], [3.383, 5.822, 11.18], [5.148, 2.332, 8.808], [7.341, 6.294, 5.856], [0.371, 0.977, 8.672], [4.817, 3.075, 11.693], [1.9, 0.026, 10.484], [2.702, 7.331, 5.533], [9.688, 4.899, 7.518], [8.979, 2.593, 8.492], [5.714, 4.137, 5.44], [1.771, 5.741, 10.981], [3.996, 4.463, 11.79], [8.211, 4.304, 9.986], [9.943, 1.676, 7.54], [3.537, 7.023, 12.266], [5.21, 1.019, 7.821], [7.067, 8.983, 15.21], [9.997, 0.837, 23.753], [5.495, 6.67, 13.959], [5.743, 6.3, 17.113], [1.248, 3.23, 21.737], [3.0, 4.648, 22.218], [1.247, 1.985, 23.325], [8.253, 7.23, 23.328], [2.137, 3.574, 16.475], [6.5, 4.649, 22.217], [9.765, 0.613, 17.759], [2.362, 1.724, 13.832], [3.871, 6.995, 16.836], [1.579, 10.171, 15.386], [0.685, 8.226, 15.806], [8.095, 4.311, 18.102], [8.259, 8.479, 21.745], [9.158, 5.011, 16.068], [1.249, 5.758, 21.938], [10.0, 9.894, 22.231], [1.251, 8.48, 21.744], [1.287, 3.232, 19.567], [0.952, 9.837, 17.643], [10.003, 8.526, 23.707], [2.999, 8.528, 23.701], [8.249, 1.983, 23.323], [2.997, 3.28, 23.693], [9.631, 9.582, 15.542], [4.665, 3.319, 19.61], [9.998, 3.279, 23.698], [4.748, 0.509, 21.934], [8.446, 9.687, 17.912], [6.47, 4.088, 20.121], [0.326, 7.179, 17.415], [3.108, 0.254, 17.083], [8.335, 8.692, 19.563], [4.579, 1.45, 17.139], [4.751, 5.762, 21.93], [8.618, 6.862, 19.033], [6.496, 3.279, 23.689], [2.997, 4.344, 20.139], [2.997, 9.896, 22.227], [6.664, 4.655, 16.753], [3.004, 6.085, 23.746], [5.198, 1.257, 19.188], [8.251, 0.506, 21.938], [6.609, 9.931, 20.0], [9.324, 3.503, 14.201], [10.14, 1.964, 19.26], [2.998, 0.84, 23.749], [10.023, 4.465, 20.022], [1.246, 0.507, 21.94], [4.746, 3.236, 21.734], [6.498, 9.897, 22.226], [1.036, 1.56, 16.799], [6.5, 6.086, 23.745], [5.864, 0.244, 16.26], [8.254, 3.23, 21.736], [8.251, 5.759, 21.934], [1.611, 8.805, 19.422], [8.325, 3.167, 19.696], [4.747, 1.985, 23.319], [4.752, 7.232, 23.324], [9.999, 6.084, 23.75], [10.0, 4.645, 22.222], [7.543, 1.433, 19.118], [1.25, 7.231, 23.329], [8.71, 1.824, 16.482], [6.502, 8.528, 23.698], [10.11, 9.507, 20.013], [4.75, 8.484, 21.742], [6.496, 0.839, 23.747], [9.775, 5.608, 18.013], [3.246, 5.155, 16.585], [2.898, 7.668, 18.382], [1.753, 0.315, 16.757], [2.795, 10.018, 20.125], [0.788, 4.252, 15.224], [2.631, 7.551, 15.19], [6.64, 6.651, 13.229], [5.43, 3.406, 17.667], [3.611, 2.209, 14.123], [2.988, 2.644, 18.333], [7.831, 6.209, 13.778], [8.093, 2.263, 14.845], [4.039, 8.054, 13.762], [5.92, 9.468, 15.744], [9.948, 4.332, 15.172], [6.451, 0.673, 19.437], [6.639, 3.347, 15.174], [3.808, 2.525, 15.464], [6.701, 7.133, 11.92], [4.794, 8.666, 15.686], [0.906, 4.312, 17.948], [10.315, 7.046, 14.517]]}, "structure_after_r2SCAN": {"cell_angstrom": [10.5, 10.5, 29.0], "elements": "O O O Si O O Si O O Si Si Si O O Si Si O Si O Si O Si Si Si O O Si O Si O O O Si Si O O Si O O Si O O Si O O O O O O O O O O Si O Si Si O O Si O O O O O O O O Si O O O O O O O Hf Hf Hf Hf Hf Hf O Hf O Hf O O O O Hf O Hf O O O Hf O O Hf O O O O O O Hf Hf O O O O Hf Hf O O O O O O O O O O Hf O O O O O Hf Hf Hf Hf O Hf O Hf O O O O O Hf O O B O O O B O B O O Nb Nb B B B O O O O O O", "tags": "1001000010000011101111011111001000101000010000101111001100011000011101012112222121111112122211222211221111112121212121112122212122112222121212211111111111111111111111", "positions_angstrom": [[0.811, -0.061, 12.901], [1.394, 6.51, 7.505], [8.62, 4.161, 5.247], [0.664, 6.772, 11.026], [8.257, 10.079, 8.787], [5.277, 7.773, 5.719], [3.845, 8.242, 6.287], [9.301, 0.424, 6.686], [5.254, 8.359, 10.191], [4.896, 7.31, 8.998], [1.675, 0.043, 8.873], [8.517, 4.153, 8.375], [9.757, 8.275, 7.419], [2.667, 0.768, 7.836], [8.468, 10.464, 10.358], [7.555, 2.866, 10.481], [4.662, 2.225, 13.064], [6.628, 7.547, 6.573], [4.262, 6.024, 9.745], [2.112, 0.025, 13.853], [4.383, 2.295, 10.266], [8.714, 9.435, 14.484], [4.367, 3.67, 6.29], [6.258, 8.524, 11.466], [9.904, 9.876, 10.768], [10.034, 6.252, 12.041], [9.419, 6.899, 13.385], [1.243, 8.195, 11.552], [2.022, 5.938, 6.122], [6.277, 7.185, 8.14], [7.313, 9.676, 11.131], [3.202, 4.806, 6.156], [3.911, 0.792, 6.825], [8.727, 9.536, 7.336], [6.664, 2.392, 9.241], [3.847, 7.892, 7.891], [0.852, 9.76, 11.431], [3.892, 2.138, 5.867], [4.679, 3.568, 7.879], [0.535, 7.675, 8.225], [0.061, 2.708, 6.416], [6.493, 3.249, 11.655], [7.195, 4.681, 5.918], [7.486, 8.92, 6.505], [1.434, 8.998, 8.469], [0.747, 5.16, 5.405], [8.378, 0.446, 13.925], [3.81, 9.864, 6.044], [10.483, 7.019, 9.585], [8.418, 1.535, 10.861], [5.529, 9.0, 12.826], [3.179, 9.484, 13.297], [7.202, 4.192, 7.456], [10.064, 4.243, 6.067], [9.048, 8.482, 13.21], [3.463, 5.746, 11.146], [5.148, 2.332, 8.808], [7.341, 6.294, 5.856], [0.371, 0.977, 8.672], [4.876, 3.015, 11.667], [1.948, 0.02, 10.471], [2.702, 7.331, 5.533], [9.688, 4.899, 7.518], [8.979, 2.593, 8.492], [5.714, 4.137, 5.44], [1.869, 5.697, 10.869], [4.02, 4.376, 11.773], [8.234, 4.305, 9.98], [9.943, 1.676, 7.54], [3.65, 6.917, 12.248], [5.21, 1.019, 7.821], [7.374, 8.811, 15.145], [10.369, 0.618, 23.715], [5.677, 6.528, 13.871], [6.118, 6.128, 17.045], [1.619, 3.012, 21.699], [3.372, 4.429, 22.181], [1.619, 1.766, 23.287], [8.625, 7.011, 23.29], [2.469, 3.43, 16.45], [6.871, 4.43, 22.18], [10.109, 0.41, 17.736], [2.561, 1.57, 13.877], [4.241, 6.828, 16.802], [1.851, 9.987, 15.356], [0.972, 8.053, 15.818], [8.452, 4.121, 18.092], [8.631, 8.26, 21.708], [9.447, 4.865, 16.05], [1.621, 5.539, 21.9], [10.372, 9.675, 22.193], [1.623, 8.261, 21.707], [1.656, 3.015, 19.53], [1.314, 9.636, 17.612], [10.375, 8.307, 23.67], [3.371, 8.309, 23.663], [8.62, 1.764, 23.285], [3.369, 3.062, 23.656], [9.927, 9.424, 15.54], [5.041, 3.117, 19.566], [10.37, 3.06, 23.661], [5.12, 0.291, 21.896], [8.792, 9.483, 17.882], [6.839, 3.875, 20.089], [0.679, 6.991, 17.426], [3.454, 0.086, 16.982], [8.693, 8.495, 19.533], [4.915, 1.29, 17.078], [5.122, 5.543, 21.892], [8.968, 6.662, 19.02], [6.868, 3.06, 23.651], [3.366, 4.126, 20.105], [3.369, 9.677, 22.189], [7.05, 4.482, 16.716], [3.376, 5.866, 23.709], [5.562, 1.059, 19.12], [8.623, 0.287, 21.901], [6.959, 9.731, 19.957], [9.67, 3.368, 14.181], [10.503, 1.766, 19.229], [3.37, 0.621, 23.712], [10.387, 4.262, 19.994], [1.618, 0.289, 21.902], [5.118, 3.017, 21.697], [6.87, 9.678, 22.189], [1.372, 1.374, 16.783], [6.872, 5.867, 23.708], [6.193, 0.087, 16.178], [8.626, 3.012, 21.699], [8.623, 5.54, 21.897], [1.972, 8.598, 19.385], [8.693, 2.958, 19.666], [5.119, 1.767, 23.281], [5.124, 7.013, 23.287], [10.371, 5.865, 23.713], [10.372, 4.427, 22.185], [7.909, 1.228, 19.08], [1.622, 7.012, 23.291], [9.086, 1.68, 16.471], [6.873, 8.309, 23.661], [10.469, 9.303, 19.977], [5.122, 8.265, 21.705], [6.868, 0.62, 23.709], [10.126, 5.413, 18.016], [3.584, 5.003, 16.533], [3.294, 7.473, 18.36], [2.085, 0.132, 16.716], [3.154, 9.811, 20.078], [1.107, 4.144, 15.237], [2.912, 7.404, 15.199], [6.844, 6.552, 13.176], [5.784, 3.251, 17.623], [3.82, 2.055, 14.105], [3.344, 2.456, 18.281], [8.026, 6.113, 13.751], [8.466, 2.1, 14.831], [4.229, 7.915, 13.741], [6.228, 9.309, 15.669], [10.265, 4.202, 15.16], [6.811, 0.468, 19.38], [6.989, 3.145, 15.16], [4.118, 2.37, 15.419], [6.907, 7.077, 11.882], [5.095, 8.513, 15.635], [1.27, 4.132, 17.941], [10.547, 6.882, 14.538]]}, "run_times": ["melt and quench of 2 cells with the learned potential PET-MAD, 64 runs (166 atoms): 2,622 to 7,358 s each on 4 vCPUs (AMD EPYC, Intel Xeon).", "r²SCAN relaxation, 128 runs (166 atoms): 108 to 1,376 s each on 16 vCPUs (AMD EPYC, Intel Xeon).", "HSE06 single point, 4 runs (166 atoms): 600 to 848 s each on 16 vCPUs (AMD EPYC, Intel Xeon)."]}